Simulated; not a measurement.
{"title": "Selective deposition: HfCl₄ [hafnium tetrachloride] on a layer of the inhibitor SiMe₂(NMe₂)₂ [bis(dimethylamino)dimethylsilane] on a disordered RuO₂ layer on Ru(0001), with 3.8 OH per nm² (a model of ruthenium's native oxide)", "layer": {"each_molecule_binds_by": "SiMe₂(NMe₂)₂ + H* → SiC₄H₁₂N* + C₂H₇N", "molecules_in_the_full_cell": 3, "molecules_per_nm2": 1.9, "note": "The layer is taken as given here, whether or not it would form and last at a process's temperature."}, "notation": "A star marks what is bound to the surface, and an inhibitor's group is written as its formula in square brackets.", "series": [{"series": "Selective deposition: HfCl₄ [hafnium tetrachloride] on a layer of SiMe₂(NMe₂)₂ [bis(dimethylamino)dimethylsilane] on each surface", "what_changes": "the surface"}, {"series": "Selective deposition: each precursor on a layer of SiMe₂(NMe₂)₂ [bis(dimethylamino)dimethylsilane] on a disordered RuO₂ layer on Ru(0001), with 3.8 OH per nm² (a model of ruthenium's native oxide)", "what_changes": "the precursor"}, {"series": "Selective deposition: HfCl₄ [hafnium tetrachloride] on a layer of each inhibitor on a disordered RuO₂ layer on Ru(0001), with 3.8 OH per nm² (a model of ruthenium's native oxide)", "what_changes": "the inhibitor"}], "method": {"slab": "The slab has 3 atomic layers of the metal, of which the lowest is held at the bulk's places, under 16 formula units of RuO₂ that a learned potential cooled from 1400 K. r²SCAN+rVV10 chose the places of three split water molecules, and then relaxed shaken forms and the potential's annealed ones, until 60 further shakes gained under 0.02 eV. Learned potentials proposed the layer's packing. For this record DFT relaxed all but the 25 held atoms of the slab's 183 (Ru₉₁Si₃C₁₂H₃₉N₃O₃₅), in a periodic cell of 13.49 by 13.49 Å at 120° (1.57 nm²) that is 30 Å high. Those atoms and that height are the full layer's.", "dft": "Plane-wave PAW DFT, with a cutoff of 540 eV (around which the plane waves fade out), the single k-point (0.25, 0.25), Gaussian smearing of 0.2 eV and a dipole correction. Each gas is one molecule in a box, at the same cutoff. Structures were converged on r²SCAN+rVV10's own forces, to 0.05 eV/Å, or at worst 0.1, unless a doubt says otherwise, by our optimiser, in which a learned potential only chooses the next point. Each energy is then a single point with a search for lower electronic states, magnetic ones included. The values in optB88-vdW and rev-vdW-DF2 are such single points on r²SCAN+rVV10's structures, and not those methods' own minima or saddles.", "search": "The structures were proposed by the potential PET-MAD (PET-MAD-S 1.6, learned from r²SCAN without spin), with D3(BJ) added. For binding, the whole precursor was dropped on the layer from up to 32 starts, and the lowest were briefly annealed with the layer. A reaction's own start counts as bound too, unless the potential's way in to it has a hump that would hinder it. A lower start behind such a hump is noted, or listed as a reaction if it binds by over 1.8 eV. Each search's energies count from the lowest, in DFT, of a few forms of the layer alone, among them any lower one that it had itself made. These reactions were searched, unless a note says otherwise: the sort that is fastest on the clean face and up to two others, at the roomiest places that the layer leaves, and the likeliest of a few sorts of attack on the inhibitor. For each, the precursor was lowered into the layer from up to 32 starts, held with its bonds half made, and annealed. The lowest structures were climbed to saddles, or scanned along those bonds. Where the top was low, the precursor was also drawn back out by stages, to look for a higher point on its way in. DFT then converged the best path's top and its products, but didn't follow the path between them. A saddle has a negative curvature in DFT along the reacting bonds, and may have soft unstable motions besides. Where none was reached, the top is a structure that springs held, without the springs' energy, which can lie above or below the true saddle. Where the way in has a top too, the values are for the one whose free energy at 500 K is estimated to be higher, and each rate takes whichever is higher by its own method and temperature. A second learned potential also annealed some of the best structures, and its structure is used where DFT found that clearly lower. A lower pose or path, or another reaction altogether, may exist.", "states": "All of these are r²SCAN+rVV10's, unless a key names another method. An atom's number is its place in the cell, and a bonded neighbour is any atom within about 1.3 times the sum of the covalent radii, which at a saddle can be a mere contact. Energies count from the surface before the step, with any arriving gas far away. Atoms' moments are Hirshfeld's. The dipole is the whole cell's, and is positive where its positive end is on top. The room above a site is the mean distance to the inhibitors' nearest heavy atom from points 1.5, 3 and 4.5 Å above it, each counted up to 6 Å. Positions are those of the precursor and the atoms that hold it, with the vacuum along +z.", "rates": "Rates are by transition-state theory, from each named method's energies on r²SCAN+rVV10's structures, with a value for each temperature. The spread is the range of the methods' logarithms. rev-vdW-DF2 and optB88-vdW are close kin, so their agreement shows little. Gases are ideal, with their translation, rigid rotation, symmetry number and spin. Vibrations from the clean face are r²SCAN+rVV10's harmonic ones for the same sort of state without the inhibitor, so they leave out any entropy that crowding takes. Estimated vibrations come from a rule of ours, which turns a gas's rigid motions into soft vibrations and is fitted to calculated ones, so their prefactors are only typical ones. On 919 calculated states, most of them outside that fit, it misses the free energy's thermal part by 12% on average (about 13-fold in a rate at 280 °C), and by far more with bulky ligands, so it's shifted to match a like calculated state where there is one. Every site is taken to cover 0.2 nm², to match the calculated one, to ignore its neighbours and to trap each molecule that strikes it while it's empty. Desorption follows from that by detailed balance. “At once” marks a constant over kT/h, about 10¹³ s⁻¹, where this theory fails and no spread is given. A reaction's rate is how fast an unreacted site is converted for good, if that were its only reaction. A product can fall back until its by-product leaves, or until a further step uses it up, which is assumed to take a second. Only the time that a site spends unreacted is counted, so a rate can exceed that step's. A reaction with no barrier, whose product lies below the bound molecule, is taken straight from the gas, with no wait as that molecule, so its rate is an upper limit. The rate includes the wait for a molecule, so it can't exceed the collisions, and methods that all reach that limit may still differ on the barrier. Tunnelling, other conformers and a weakly bound molecule's free gliding are left out, so the spread isn't the whole error. These are single steps on an ideal face, and not rates of growth."}, "known_errors": ["This method's transition states missed our check against measurements: r²SCAN+rVV10 put 18 of 19, mostly of small molecules on silicon and metals, lower against the gas than experiments do, and was off by 0.38 eV on average (76% of their mean size, or 3.7 decades in a rate at 250 °C), and rev-vdW-DF2 by 0.30 eV (59%). A second check judged r²SCAN+rVV10's mean errors by pass marks that we fixed beforehand. Its measurements are mostly of small molecules, and its desorptions mostly of weakly bound ones, near 200 K. The 55 free-energy barriers to desorption from metals were 22% off, mostly too high, which passes, but is no better than guessing one value for all (rev-vdW-DF2 was 30% off, mostly too low, and misses). Without Au and Ag r²SCAN+rVV10's error is 32%, which would miss. The 31 on bare oxides and graphite were 18% off, which passes (rev-vdW-DF2 was 29% off, and misses). The 20 prefactors of desorption were 1.5 decades off, mostly too high, which only just passes, but is no better than guessing one value for all. The 16 free-energy barriers to a first reaction on metals were 26% off, mostly too low, which misses (rev-vdW-DF2 was 26% off, mostly too low, and misses). The 14 free-energy barriers to a layer's decomposition on metals were 51% off, mostly too high, which misses, and is no better than guessing one value for all (rev-vdW-DF2 was 50% off, and misses). The worst was four times too high, in a perfect layer that left its fragments no free site, and 3 more layers gave no value. The 10 chances that a precursor reacts at a collision were 4.2 decades off, too high in 8, which misses, and is no better than guessing one value for all (rev-vdW-DF2 was 4.0 decades off, too high in 8, and misses). About half of those references are our estimates from the dose that saturates a face, whereas the calculation is for its best site. The 12 chances that H₂ or CH₄ reacts at a collision with a metal were 1.6 decades off, too high in 12, which passes (rev-vdW-DF2 was 1.0 decades off, too high in 10, and passes). The 43 full layers' densities were 27% off, which misses. On metals the outcome was right for 42 of 43 molecules that react on heating, and 18 of 27 that leave whole, which misses. Another 5 of its slowest cases hadn't ended. No rate was checked for a precursor of Mo, Ru or Hf, on a native oxide, or for any precursor on a layer.", "The layer is one packing in a small periodic cell, on an ideal slab, and a missing molecule repeats in every cell. A real layer has a range of gaps, and boundaries and dirt, and can spread aside to make room. A co-reactant can also change it, as by hydrolysing a silane's remaining ligands. So these numbers don't say whether a real film grows. No barrier in a layer has been checked against a measurement.", "Forty cases on layers were searched again, from another seed and with twice the effort. In r²SCAN+rVV10, 76 bound states moved by 0.06 eV on average (5% of the binding), and three were lower by 0.2 to 0.9 eV. 126 reactions' tops moved by 0.15 eV (13% of their mean distance from the gas's level): 12 were lower by 0.2 to 1.3 eV, and 14 higher by 0.2 to 1.0. So the fastest rate at 250 °C moved over a hundredfold on 17 of 75 faces. Both searches share their potentials and their rules for sites, and can miss the same path.", "Outside the rates, energies are electronic ones, extrapolated to no smearing, with no zero-point, thermal or entropy terms and no spin–orbit coupling. They hold for this slab and coverage, and the slab's size wasn't varied for this case.", "These are calculated steps on ideal slabs, and no forecast of whether or where a film grows, even where the methods agree. A rule that we built on such steps called 22 of 50 published cases of selective deposition rightly (44%), where always saying “no selectivity” gets 25."], "on_the_full_layer": {"the_layer_alone": {"room_above_the_roomiest_site_Å": 3.4, "moments_muB": {"cell": -2.37}, "work_function_eV": 4.48, "cell's_moment_by_method_muB": {"r²SCAN+rVV10": 2.4, "rev-vdW-DF2": 0.2, "optB88-vdW": 0.2}, "dipole_e_Å": 0.69}, "binding": {"value": {"quantity": "adsorption energy of the whole precursor, which is negative where it binds", "eV": {"r²SCAN+rVV10": -0.73, "optB88-vdW": -0.68, "rev-vdW-DF2": -0.5}, "agreement": "The slab's 3 methods with dispersion agree on the sign, and span 0.23 eV, or 32% of r²SCAN+rVV10's value."}, "held_by": "bonding of its Hf to an inhibitor's N", "shortest_distances_Å": {"its Hf to an inhibitor's N": 2.5}, "height_of_its_Hf_above_the_undisturbed_layer's_highest_heavy_atom_Å": 2.1, "bader_charge_of_the_bound_molecule_e": -0.08, "notes": ["In optB88-vdW the atoms' moments differ much from r²SCAN+rVV10's in the bound precursor and the layer alone.", "In rev-vdW-DF2 the atoms' moments differ much from r²SCAN+rVV10's in the bound precursor and the layer alone."]}, "reactions": [{"sort": "scission of its Hf–Cl bond", "equation": "HfCl₄ → HfCl₃* + Cl*", "outcome": "The learned potential found no barrier to the change of bonds, and DFT didn't test that.", "values": [{"quantity": "reaction energy with all the products on the surface, from the layer and the gas apart", "eV": {"r²SCAN+rVV10": -1.93, "optB88-vdW": -1.63, "rev-vdW-DF2": -1.39}, "agreement": "The slab's 3 methods with dispersion agree on the sign, and span 0.54 eV, or 28% of r²SCAN+rVV10's value."}], "notes": ["In optB88-vdW the atoms' moments differ much from r²SCAN+rVV10's in the products on the surface and the layer alone.", "In rev-vdW-DF2 the atoms' moments differ much from r²SCAN+rVV10's in the products on the surface and the layer alone."], "states": [{"state": "the products on the surface", "energy_eV": -1.93, "lengths_Å": {"Hf184–Cl187": 3.86, "Hf184–O81": 2.29, "Cl187–Ru79": 2.35}, "height_of_its_Hf_above_the_undisturbed_layer's_highest_heavy_atom_Å": -1.4, "bonded_neighbours_Å": {"Ru79": "O107 1.89, O105 1.92, O86 2.03, O120 2.04, Cl187 2.35, Ru57 2.61, Ru62 2.72, Ru63 3.02", "O81": "H127 0.97, Ru91 2.11, Ru121 2.18, Hf184 2.29", "Hf184": "O124 2.08, O108 2.10, O81 2.29, Cl185 2.37, Cl186 2.44, Cl188 2.48", "Cl187": "Ru79 2.35"}, "bader_charges_e": {"Ru79": 1.37, "O81": -1.15, "Hf184": 2.6, "Cl187": -0.46}, "moments_muB": {"cell": -1.35, "Ru79": 0.52, "O81": -0.05, "Hf184": -0.01, "Cl187": 0.04}, "work_function_eV": 5.24, "dipole_e_Å": 0.02}], "positions_Å": {"the products on the surface": "Ru79 3.96 3.35 12.36; O81 7.34 1.87 14.42; Ru91 8.99 2.78 13.46; O108 8.06 4.26 14.37; Ru121 6.82 2.12 12.31; O124 5.57 4.86 15.03; H127 7.55 0.97 14.74; Hf184 6.87 3.52 15.94; Cl185 8.11 5.03 17.29; Cl186 4.95 3.44 17.44; Cl187 3.38 2.66 14.53; Cl188 7.69 1.55 17.20"}}], "not_searched": ["No further reaction was searched, since in the learned potential the precursor reacts freely with the face itself."], "rates": {"celsius": [150, 250, 350], "gas_pressure_Pa": 10, "log10_collisions_with_a_site_per_second": [4.2, 4.1, 4.1], "the_whole_molecule": {"vibrations": "estimated", "entropy_of_adsorption_J_per_mol_K_at_250_C_and_1_bar": -207, "desorption": {"log10_prefactor_per_second_at_250_C": 18.7, "arrhenius_activation_energy_eV_at_250_C": {"r²SCAN+rVV10": 0.64}, "log10_rate_constant_per_second": {"r²SCAN+rVV10": [11.1, 12.6, "at once"], "rev-vdW-DF2": ["at once", "at once", "at once"], "optB88-vdW": [11.7, "at once", "at once"]}}, "log10_share_of_sites_taken_if_it_did_not_react": {"r²SCAN+rVV10": [-6.9, -8.5, -9.5], "rev-vdW-DF2": [-9.7, -10.7, -11.3], "optB88-vdW": [-7.5, -8.9, -9.9], "spread": [2.8, 2.2, 1.8]}}, "reactions": [{"equation": "HfCl₄ → HfCl₃* + Cl*", "note": "No barrier was found on the path to its product. By r²SCAN+rVV10 at 250 °C its product mostly falls back, so its rate rests on the assumed further step, and would be higher if that is quicker.", "vibrations": "from the clean face and estimated", "log10_rate_of_first_reaching_its_product_per_site_per_second": {"r²SCAN+rVV10": [4.2, 4.1, 4.1], "rev-vdW-DF2": [4.2, 4.1, 4.1], "optB88-vdW": [4.2, 4.1, 4.1], "spread": [0.0, 0.0, 0.0]}, "log10_rate_per_site_per_second": {"r²SCAN+rVV10": [4.2, 3.1, 0.3], "rev-vdW-DF2": [0.9, -2.1, -4.2], "optB88-vdW": [3.6, 0.2, -2.2], "spread": [3.3, 5.2, 4.5]}}]}}, "on_the_layer_with_one_molecule_missing": {"the_layer_alone": {"room_above_the_roomiest_site_Å": 5.0, "moments_muB": {"cell": -2.41}, "work_function_eV": 4.51, "cell's_moment_by_method_muB": {"r²SCAN+rVV10": 2.4, "rev-vdW-DF2": 0.2, "optB88-vdW": 0.2}, "dipole_e_Å": 0.66}, "binding": {"value": {"quantity": "adsorption energy of the whole precursor, which is negative where it binds", "eV": {"r²SCAN+rVV10": -2.09, "optB88-vdW": -1.97, "rev-vdW-DF2": -1.74}, "agreement": "The slab's 3 methods with dispersion agree on the sign, and span 0.35 eV, or 17% of r²SCAN+rVV10's value."}, "held_by": "bonding of its Hf to the face's O and hydrogen bonding of its Cl to the face's H", "shortest_distances_Å": {"its Cl to the face's H": 1.96, "its Hf to the face's O": 2.13}, "height_of_its_Hf_above_the_undisturbed_layer's_highest_heavy_atom_Å": -0.4, "bader_charge_of_the_bound_molecule_e": -0.16, "changes_among_the_surface's_own_bonds": "O87–Ru121 parted", "notes": ["In optB88-vdW the atoms' moments differ much from r²SCAN+rVV10's in the bound precursor and the layer alone.", "In rev-vdW-DF2 the atoms' moments differ much from r²SCAN+rVV10's in the bound precursor and the layer alone."]}, "reactions": [{"sort": "scission of its Hf–Cl bond", "equation": "HfCl₄ → HfCl₃* + Cl*", "outcome": "DFT converged a saddle, which in the learned potential leads from the whole precursor to the products. On the way in between the inhibitors, the potential found no hump that lay above both its own top of the reaction and a level 1.1 eV under the gas.", "values": [{"quantity": "energy of the saddle, from the layer and the gas apart", "eV": {"r²SCAN+rVV10": -2.08, "optB88-vdW": -1.95, "rev-vdW-DF2": -1.7}, "agreement": "The slab's 3 methods with dispersion agree on the sign, and span 0.38 eV, or 18% of r²SCAN+rVV10's value."}, {"quantity": "barrier, from the bound precursor to the saddle", "eV": {"r²SCAN+rVV10": 0.01, "optB88-vdW": 0.02, "rev-vdW-DF2": 0.03}, "agreement": "The slab's 3 methods with dispersion span 0.02 eV."}, {"quantity": "reaction energy with all the products on the surface, from the layer and the gas apart", "eV": {"r²SCAN+rVV10": -3.04, "optB88-vdW": -2.88, "rev-vdW-DF2": -2.63}, "agreement": "The slab's 3 methods with dispersion agree on the sign, and span 0.41 eV, or 13% of r²SCAN+rVV10's value."}], "notes": ["In optB88-vdW the atoms' moments differ much from r²SCAN+rVV10's in the reaction's top, the products on the surface and the layer alone.", "In rev-vdW-DF2 the atoms' moments differ much from r²SCAN+rVV10's in the reaction's top, the products on the surface and the layer alone."], "states": [{"state": "the reaction's top", "energy_eV": -2.08, "lengths_Å": {"Hf167–Cl170": 2.79, "Hf167–O123": 3.29, "Cl170–Ru109": 3.32}, "height_of_its_Hf_above_the_undisturbed_layer's_highest_heavy_atom_Å": -0.5, "other_changes_among_the_surface's_own_bonds": "O87–Ru121 parted", "bonded_neighbours_Å": {"Ru109": "O114 1.91, O119 1.96, O78 2.02, O84 2.09, Ru75 2.56, Ru74 2.83, Ru69 2.87", "O123": "H126 0.98, Ru106 2.00, Ru100 2.04", "Hf167": "O116 2.05, O124 2.18, Cl169 2.38, Cl171 2.39, Cl168 2.40, Cl170 2.79", "Cl170": "Hf167 2.79"}, "bader_charges_e": {"Ru109": 1.21, "O123": -1.07, "Hf167": 2.55, "Cl170": -0.68}, "moments_muB": {"cell": -0.78, "Ru109": 0.08, "O123": 0.0, "Hf167": 0.0, "Cl170": 0.0}, "work_function_eV": 5.64, "dipole_e_Å": -0.33}, {"state": "the products on the surface", "energy_eV": -3.04, "lengths_Å": {"Hf167–Cl170": 4.37, "Hf167–O123": 3.94, "Cl170–Ru109": 2.42}, "height_of_its_Hf_above_the_undisturbed_layer's_highest_heavy_atom_Å": -0.7, "bonded_neighbours_Å": {"Ru109": "O114 1.91, O119 2.00, O78 2.04, O84 2.09, Cl170 2.42, Ru75 2.62, Ru69 2.85, Ru74 2.85", "O123": "H126 0.97, Ru100 2.02, Ru106 2.03", "Hf167": "O124 2.10, O116 2.12, O108 2.24, Cl171 2.37, Cl168 2.39, Cl169 2.40", "Cl170": "Ru109 2.42"}, "bader_charges_e": {"Ru109": 1.29, "O123": -1.05, "Hf167": 2.6, "Cl170": -0.47}, "moments_muB": {"cell": -0.27, "Ru109": 0.04, "O123": -0.01, "Hf167": -0.01, "Cl170": 0.01}, "work_function_eV": 5.53, "dipole_e_Å": -0.23}], "positions_Å": {"the reaction's top": "Ru69 5.42 7.72 10.14; Ru74 8.14 7.80 10.15; Ru75 6.82 10.24 10.06; O78 5.09 10.11 12.21; O84 8.37 7.67 12.20; Ru100 5.69 6.17 13.43; Ru106 2.56 6.43 13.24; Ru109 6.79 9.02 12.31; O114 5.59 7.55 12.08; O116 7.21 6.98 14.52; O119 8.11 10.35 12.90; O123 4.10 7.07 14.35; O124 5.66 5.14 15.19; H126 3.98 6.92 15.31; Hf167 6.60 6.66 16.45; Cl168 7.36 4.65 17.52; Cl169 8.47 7.74 17.45; Cl170 5.93 9.20 15.51; Cl171 4.50 6.93 17.56"}}], "not_searched": ["No further reaction was searched, since in the learned potential the precursor reacts freely with the face itself."], "rates": {"celsius": [150, 250, 350], "gas_pressure_Pa": 10, "log10_collisions_with_a_site_per_second": [4.2, 4.1, 4.1], "the_whole_molecule": {"vibrations": "estimated", "entropy_of_adsorption_J_per_mol_K_at_250_C_and_1_bar": -207, "desorption": {"log10_prefactor_per_second_at_250_C": 18.7, "arrhenius_activation_energy_eV_at_250_C": {"r²SCAN+rVV10": 2.0, "rev-vdW-DF2": 1.65, "optB88-vdW": 1.88}, "log10_rate_constant_per_second": {"r²SCAN+rVV10": [-5.1, -0.5, 2.5], "rev-vdW-DF2": [-0.9, 2.8, 5.4], "optB88-vdW": [-3.7, 0.6, 3.5], "spread": [4.2, 3.3, 2.9]}}, "log10_share_of_sites_taken_if_it_did_not_react": {"r²SCAN+rVV10": [0.0, 0.0, 0.0], "rev-vdW-DF2": [0.0, 0.0, -1.3], "optB88-vdW": [0.0, 0.0, -0.1], "spread": [0.0, 0.0, 1.3]}}, "reactions": [{"equation": "HfCl₄ → HfCl₃* + Cl*", "vibrations": "from the clean face and estimated", "over_its_transition_state_from_the_bound_molecule": {"log10_prefactor_per_second_at_250_C": 13.1, "arrhenius_activation_energy_eV_at_250_C": {"r²SCAN+rVV10": 0.06, "rev-vdW-DF2": 0.08, "optB88-vdW": 0.07}, "log10_rate_constant_per_second": {"r²SCAN+rVV10": [12.4, 12.6, 12.7], "rev-vdW-DF2": [12.2, 12.4, 12.5], "optB88-vdW": [12.3, 12.5, 12.6], "spread": [0.2, 0.2, 0.2]}}, "log10_reverse_rate_constant_per_second": {"r²SCAN+rVV10": [1.1, 3.4, 4.9], "rev-vdW-DF2": [1.6, 3.8, 5.3], "optB88-vdW": [1.5, 3.7, 5.2], "spread": [0.5, 0.4, 0.4]}, "log10_chance_that_a_colliding_molecule_reacts_before_it_leaves": {"r²SCAN+rVV10": [0.0, 0.0, 0.0], "rev-vdW-DF2": [0.0, 0.0, 0.0], "optB88-vdW": [0.0, 0.0, 0.0], "spread": [0.0, 0.0, 0.0]}, "log10_rate_per_site_per_second": {"r²SCAN+rVV10": [4.2, 4.1, 4.1], "rev-vdW-DF2": [4.2, 4.1, 4.1], "optB88-vdW": [4.2, 4.1, 4.1], "spread": [0.0, 0.0, 0.0]}}]}}, "notes_on_the_results": {"doubts": ["This is one patch of 1.6 nm², whose sites differ from each other and from other patches', and it has many forms of much the same energy. Its thickness and oxygen content were set, and not calculated. In r²SCAN+rVV10 some of its Ru have weak moments, which weren't checked against a measurement."]}, "run_times": ["annealing of the layer with the learned potential PET-MAD and D3(BJ), 2 runs (166 to 183 atoms): 434 to 460 s each on 16 vCPUs (Intel Xeon).", "search for the precursor's poses on the layer with the learned potential PET-MAD and D3(BJ), 2 runs (171 to 188 atoms): 746 to 854 s each on 16 vCPUs (Intel Xeon).", "search for the precursor's reaction in the layer with the learned potential PET-MAD and D3(BJ), 2 runs (171 to 188 atoms): 2,899 to 2,956 s each on 16 vCPUs (AMD EPYC, Intel Xeon).", "r²SCAN+rVV10 relaxation of a molecule in the DFT code, with the learned potential PET-MAD choosing the steps (5 atoms): 19 s on 8 vCPUs (AMD EPYC).", "r²SCAN+rVV10 single point of a molecule in the DFT code, with a search for lower electronic states (5 atoms): 35 s on 8 vCPUs (AMD EPYC).", "a run of the DFT code that needed more memory, 5 runs (171 to 188 atoms): 1,458 to 9,409 s each on 16 vCPUs (AMD EPYC, Intel Xeon).", "r²SCAN+rVV10 relaxation, with the learned potential PET-MAD choosing the steps, 4 runs (171 to 188 atoms): 902 to 6,060 s each on 32 vCPUs (AMD EPYC, Intel Xeon).", "anneals by molecular dynamics, and relaxations with a learned potential, and not DFT, 3 runs (171 to 188 atoms): 82 to 164 s each on one shared H100.", "r²SCAN+rVV10 single point, with a search for lower electronic states, 7 runs (166 to 188 atoms): 862 to 2,911 s each on 16 vCPUs (AMD EPYC, Intel Xeon).", "r²SCAN+rVV10 relaxation, with the learned potential PET-MAD choosing the steps, 3 runs (166 to 183 atoms): 1,840 to 2,316 s each on 16 vCPUs (AMD EPYC, Intel Xeon).", "rev-vdW-DF2 single point, with a search for lower electronic states, 7 runs (166 to 188 atoms): 870 to 2,001 s each on 16 vCPUs (AMD EPYC, Intel Xeon).", "optB88-vdW single point, with a search for lower electronic states, 7 runs (166 to 188 atoms): 654 to 2,137 s each on 16 vCPUs (AMD EPYC, Intel Xeon).", "rev-vdW-DF2 single point of a molecule in the DFT code, with a search for lower electronic states (5 atoms): 25 s on 8 vCPUs (AMD EPYC).", "optB88-vdW single point of a molecule in the DFT code, with a search for lower electronic states (5 atoms): 25 s on 8 vCPUs (AMD EPYC).", "r²SCAN+rVV10 search for a saddle in the DFT code, with the learned potential PET-MAD choosing the steps (171 atoms): 4,438 s on 32 vCPUs (Intel Xeon)."]}